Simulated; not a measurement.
{"formula": "NiPd4Cu3", "space_group": "P4/mmm", "property": "magnetic moments under pressure", "method": {"name": "r²SCAN, from cells of slightly less and more volume with the shape and atoms relaxed, at 0 K", "program": "dft", "known_error": "In our tests of r²SCAN on three strongly magnetic metals, the net moment's fall with pressure was within 12% of the measured one in two of them, but three times too small in YFe₂, and in 29 crystals whose d ln m/d ln V was 1 or more, another meta-GGA found no magnetic order in half, and typically differed by a factor of two in the rest."}, "notes": ["The remaining notes are on the crystal's structure and ground state.", "r²SCAN can give a metal moments that are too large, or that the real one lacks, and can choose the wrong order."], "caution": "The crystal's structure or ground state is in some doubt; see the notes after the results.", "structure": {"cell": {"a": 4.223, "c": 5.934}, "sites": [["Ni", "1a", 0, 0, 0], ["Pd", "4i", 0, 0.5, 0.249], ["Cu", "1b", 0, 0, 0.5], ["Cu", "1c", 0.5, 0.5, 0], ["Cu", "1d", 0.5, 0.5, 0.5]], "relaxed_in": "r²SCAN", "starting_structure": "a calculated one from the Alexandria database"}, "values": {"log_moment_slope_with_log_volume": 0.67, "hydrostatic_bulk_modulus_GPa": 172}, "ground_state": {"method": "r²SCAN", "program": "dft", "energy_above_hull_meV_per_atom": 13, "magnetic_order": "antiferromagnetic"}, "notes_on_the_results": {"notes": ["With 2% less and more volume (steps of 0.02 in ln V), and the shape and atoms relaxed, in the same magnetic order, the pressure changes by +3.63 and −3.27 GPa, which is a bulk modulus of 172 GPa. Each 1% of volume changes a by 0.34% and c by 0.32%.", "The integral of the spin density's size, which is 0.20 μB per atom, changes by −1.37% when squeezed and by +1.30% when stretched, so d ln m/d ln V is 0.67.", "The remaining notes are on the crystal's structure and ground state.", "Against the structure on which the magnetic orders were first compared, the lowest one's relaxation strains the crystal by up to 3.0%."]}, "run_times": {"this_property": ["r²SCAN relaxation in a fixed cell, 8 runs (16 atoms, 420 k-points, spin-polarised): from 35 s (2 steps) to 95 s (3 steps) on 16 vCPUs, summing to 8.0 min."]}}